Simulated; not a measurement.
{"formula": "RbBaPuO4", "space_group": "I4mm", "property": "refractive index and optical absorption", "method": {"name": "r²SCAN by independent particles, moved to HSE06's gap, without excitons, local fields, phonons or spin–orbit coupling", "program": "dft", "known_error": "We have no test on magnets, and in our tests on 54 other crystals with direct gaps over 1.2 eV, it missed the refractive index measured below the gap by 3% on average."}, "notes": ["Spin–orbit coupling, which is left out, splits a partly filled f shell, and may change the gap and this spectrum markedly.", "The onsets share the error of HSE06's gap. We have no test on such magnets, and in our tests on four magnetic dioxides of actinides HSE06 missed the measured gap by 0.3 eV on average.", "The remaining notes are on the crystal's structure and ground state.", "A partly filled 5f shell has several states in r²SCAN, and a calculation can end in one that is up to 0.1 eV per atom above the lowest, with another gap and another ranking of the magnetic orders.", "r²SCAN puts the filled 5f levels of plutonium too high and the empty ones too low, so the real gap may be much wider than r²SCAN's, as it was by 1.5 to 2 eV in our tests of three dioxides.", "r²SCAN can choose the wrong magnetic order, or give one to a crystal that really has none."], "caution": "Some of these results are doubtful; see the notes after them.", "values": {"refractive_index_at_long_wavelengths": 1.94, "electronic_permittivity": 3.78, "refractive_index_at_589_nm": 2.0, "refractive_index_at_589_nm_by_polarisation": {"across c": 1.97, "along c": 2.05}, "birefringence_at_long_wavelengths": 0.135, "birefringence_at_589_nm": 0.143, "abbe_number": 21, "onset_of_direct_absorption_at_1_per_μm_eV": 3.15, "onset_above_band_gap_eV": 0.4, "onset_of_direct_absorption_at_10_per_μm_eV": 3.61, "direct_absorption_at_589_nm_per_μm": 0, "efficiency_of_an_ideal_solar_cell_0.5_μm_thick_by_direct_absorption_percent": 2.0}, "structure": {"cell": {"a": 4.42, "c": 13.282}, "sites": [["Rb", "2a", 0, 0, 0], ["Ba", "2a", 0, 0, 0.2897], ["Pu", "2a", 0, 0, 0.644], ["O", "2a", 0, 0, 0.4936], ["O", "2a", 0, 0, 0.7949], ["O", "4b", 0, 0.5, 0.1574]], "relaxed_in": "r²SCAN", "starting_structure": "a calculated one from the Alexandria database"}, "ground_state": {"method": "r²SCAN", "program": "dft", "energy_above_hull_meV_per_atom": 0, "magnetic_order": "antiferromagnetic"}, "notes_on_the_results": {"notes": ["Every transition is moved up by 1.97 eV, which makes the least direct gap 3.13 eV, as in HSE06. The band gap in HSE06 is 2.75 eV, and without phonons nothing is absorbed between the two.", "The transition across r²SCAN's least direct gap is forbidden or nearly so: its Kane energy 2|p|²/m is under 0.01 eV. No transition at that point up to 3.0 eV higher has a mean Kane energy of 1 eV.", "Some polarisation reaches 1 per μm at 3.13 eV, and each has done so by 3.64 eV. But they don't all reach it at once until 4.42 eV. By axis, it is first reached at 3.14 eV across c and 3.41 eV along c.", "Up to 10 eV, the mean ε₂, smoothed by 0.1 eV, has 6 peaks, of which the lowest in energy and the most prominent are 1.1 at 3.6 eV, 3.9 at 7.0 eV, 4.9 at 7.6 eV and 4.4 at 8.1 eV.", "Sunlight (AM1.5G) offers 3.5 mA/cm² above the band gap of 2.75 eV, of which a film 500 nm thick on a mirror, with no reflection at its front, absorbs 0.9 by direct transitions. With only the radiative loss of a perfect absorber with that gap, a film's efficiency would be 2.0%. With so indirect a gap a real film also absorbs with a phonon's help, as silicon does, and could be far more efficient. That is as uncertain as the absorption near the edge.", "The shift exceeds the gap that it corrects, so the strength of the absorption near the edge is uncertain. Where that absorption is strong, the index is uncertain too, even at long wavelengths. In a magnet one shift for all transitions is crude, and those within an ion's own shell, which colour many such crystals, are missing. Its magnetic order, with its orbitals, has less symmetry than the given structure, and so adds to any difference between polarisations. Domains, or warmth, would average that part out. With Pu, spin–orbit coupling could lower the edge by anything from almost nothing to about 1.2 eV, and no value from this spectrum is corrected for that. If p, d or f levels of Pu form a band edge, spin–orbit coupling mixes them, which can brighten a weak or forbidden transition, though not one that parity forbids, and can shrink the spread between polarisations. r²SCAN misplaces the f levels of Pu, so the transitions from or to them are unreliable.", "The order of its spins splits polarisations that the given structure makes alike, so the spread of the onsets is unsure, and the birefringence may owe something to that order.", "The remaining notes are on the crystal's structure and ground state.", "The ground state's moments on plutonium are the spins alone, without the orbital moments that spin–orbit coupling brings. The real moments on plutonium, and their order, may be quite different, or they may vanish.", "In its magnetic order, a distortion shifts atoms by up to 0.02 Å, which is averaged out in the structure that is given."]}, "run_times": {"this_property": ["HSE06 single point with band energies, 2 runs (14 atoms, 30 k-points, bands at 7 k-points, spin-polarised): 6.4 to 8.3 min each on 16 vCPUs (Intel Xeon).", "PBEsol+U single point, 2 runs (14 atoms, 15 k-points, spin-polarised): 15 to 21 s each on 4 vCPUs (Intel Xeon).", "PBEsol+U search for the lowest filling of the orbitals (14 atoms, 15 k-points, spin-polarised, light settings): 59 s on 4 vCPUs (Intel Xeon).", "r²SCAN single point with independent-particle optics, 2 runs (14 atoms, 144 k-points, spin-polarised): 1.8 min (1 k-point for the optics, 54 empty bands) and 39 min (86 empty bands, k·p interpolation between the k-points) on 16 vCPUs.", "Together these used 15 vCPU-hours."]}}